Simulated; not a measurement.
{"formula": "YPd2Sb2", "space_group": "P4/nmm", "property": "optical response and colour of a metal", "method": {"name": "r²SCAN", "program": "dft", "known_error": "In our tests on 21 metals, its reflectance near 633 nm missed the measured one by 4 percentage points in the median, but by 19 to 28 in copper, TiN and AuAl₂, and in an earlier test by 38 in VN."}, "notes": ["The spectrum is that of independent particles, without local fields or spin–orbit coupling. The free electrons' damping isn't calculated, but taken as 0.1 eV. The transitions between bands are smeared by 0.1 eV, and their lifetimes, which would smooth peaks and dips, are left out.", "A reflectance is a flat surface's at normal incidence, and the colour is that of its mirror reflection in daylight. They and ε are means over polarisations. The film is free-standing and has that mean ε, and the sunlight is AM1.5G. The sphere is far smaller than the wavelength, and a value for a range is a mean over photon energy.", "The lowest plasmon is taken as the first energy at which ε₁ rises through zero with an ε₂ under 2, or under 5 if that zero is sharp. The strongest peak of energy loss can lie far higher. Over 8 eV ε₁ often grazes zero, so the plasmon can be many eV wide, and another zero could have counted. Its energy hasn't been tested against measurement."], "structure": {"origin_choice": 2, "cell": {"a": 4.42, "c": 11.294}, "sites": [["Y", "2c", 0.25, 0.25, 0.2184], ["Pd", "2a", 0.75, 0.25, 0], ["Pd", "2c", 0.25, 0.25, 0.6395], ["Sb", "2b", 0.75, 0.25, 0.5], ["Sb", "2c", 0.25, 0.25, 0.8665]], "relaxed_in": "r²SCAN", "starting_structure": "a calculated one from the Open Quantum Materials Database"}, "values": {"unscreened_plasma_energy_of_free_electrons_eV": 3.15, "least_unscreened_plasma_energy_over_polarisations_eV": 2.94, "polarisation_of_plasmon_and_onset": "none, as they are those of the mean ε", "lowest_plasmon_eV": 14.48, "interband_onset_eV": null, "reflectance_percent": {"450 nm": 46, "550 nm": 53, "633 nm": 55, "650 nm": 55}, "permittivity_at_633_nm": {"ε1": -0.7, "ε2": 21}, "interband_ε2": {"0.5 eV": 62, "0.75 eV": 39, "1 eV": 24, "1.25 eV": 26, "1.5 eV": 19, "2 eV": 20, "3 eV": 10, "5 eV": 7.9}, "plasmonic_quality_−ε1/ε2_at_633_nm": 0.03, "colour_CIELAB": {"L*": 78, "a*": -1, "b*": 6, "C*": 6}, "sunlight_absorbed_by_an_opaque_piece_percent": 45, "daylight_through_a_10_nm_film_percent": 26, "width_of_hyperbolic_range_eV": 0.0, "absorption_of_a_small_sphere_in_water_um2_per_um3": {"400 to 700 nm": 18, "700 to 1350 nm": 5.9}, "mean_interband_ε2_from_800_to_2500_nm": 31}, "ground_state": {"method": "r²SCAN", "program": "dft", "energy_above_hull_meV_per_atom": 153, "magnetic_order": "none"}, "notes_on_the_results": {"notes": ["The free electrons' plasma energy is 3.15 eV (3.3 across c and 2.9 along c). The mean ε₁ first rises through zero at 1.05 eV, but with an ε₂ of 25 that is too damped to count as a plasmon. The lowest zero that is sharp, or has little loss, is the plasmon at 14.48 eV.", "The mean ε₂ of the transitions between bands is already over 1 at 0.3 eV, the lowest energy that is looked at, so no onset is given. A clear window, in which it stays under 1 just above the plasmon, is looked for only where the plasmon lies under 5 eV.", "The absorption of a small sphere of it in water has no strong, clear peak between 0.5 and 5 eV, but rises to 57 μm² per μm³ by 5 eV. The sphere's plasmon needs ε₁ near −3.5 and a small ε₂.", "From 2.74 eV to 3.56 eV, ε₁ is negative for one polarisation and positive for another, and that is the widest of several such stretches. But to count as hyperbolic it has to be larger in size than ε₂ in both, and no such range is 0.05 eV wide. Within that stretch it comes nearest at 3.08 eV, where ε is −2.3 + 10i across c and 3.0 + 9.8i along c."]}, "run_times": {"this_property": ["r²SCAN single point with independent-particle optics (10 atoms, 294 k-points, 147-point k-mesh for the optics, 171 bands, k·p interpolation between the k-points): 2.8 min on 4 vCPUs (Intel Xeon)."]}}